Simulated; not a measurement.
{"formula": "LaCu3Se3", "space_group": "R-3", "property": "elastic stiffness", "method": {"name": "r²SCAN, from the stresses under strains of about 1% with the atoms relaxed, at 0 K", "program": "dft", "known_error": "In our tests of r²SCAN on semiconductors and insulators without moments, the bulk modulus was typically 6% from the measured one (167 crystals), and the shear modulus 4%, mostly too high (57)."}, "notes": ["The constants are the independent ones, in Voigt's notation, with x along a and y in the plane of a and b.", "The first three moduli are a polycrystal's, as Hill's means of Reuss's and Voigt's bounds, and they give the sound speeds and the Debye temperature. The hydrostatic bulk modulus is a single crystal's, in the limit of zero pressure. The minimum conductivity is Cahill's estimate of what vibrations alone would carry in the same solid fully disordered, at high temperature, and isn't the crystal's.", "An elastically stable crystal can still have unstable vibrations.", "The remaining notes are on the crystal's structure and ground state.", "r²SCAN puts Cu's and Ag's filled d levels too high, so such a compound's gap is typically 0.6 to 1.1 eV too narrow, and can close."], "caution": "Some of these results are doubtful; see the notes after them.", "values": {"bulk_modulus_GPa": 64.2, "shear_modulus_GPa": 18.3, "young_modulus_GPa": 50.1, "poisson_ratio": 0.37, "elastically_stable": true, "elastic_constants_GPa": {"C11": 111, "C12": 41.3, "C13": 38.7, "C33": 120, "C44": 7.1, "C14": 0.3, "C15": -5.7}, "density_g_per_cm3": 6.34, "hydrostatic_bulk_modulus_GPa": 64.2, "bulk_modulus_bounds_GPa": [64.2, 64.2], "shear_modulus_bounds_GPa": [12.0, 24.6], "universal_anisotropy_index": 5.3, "bulk_over_shear_modulus": 3.51, "young_moduli_along_x_y_z_GPa": [81.7, 81.7, 100.0], "linear_compressibilities_along_x_y_z_per_TPa": [5.33, 5.33, 4.91], "longitudinal_sound_speed_km_per_s": 3.74, "transverse_sound_speed_km_per_s": 1.7, "mean_sound_speed_km_per_s": 1.91, "debye_temperature_K": 206, "minimum_lattice_thermal_conductivity_W_per_m_K": 0.52}, "structure": {"cell": {"a": 7.06, "c": 20.625}, "sites": [["La", "6c", 0, 0, 0.1665], ["Cu", "18f", 0.0034, 0.3521, 0.6249], ["Se", "18f", 0.0011, 0.3233, 0.4123]], "relaxed_in": "r²SCAN", "starting_structure": "a calculated one from the Alexandria database"}, "ground_state": {"method": "r²SCAN", "program": "dft", "energy_above_hull_meV_per_atom": 38, "magnetic_order": "none"}, "notes_on_the_results": {"notes": ["The crystal is so anisotropic that its polycrystal's shear modulus, and what follows from that, is only a rough guide."]}, "run_times": {"this_property": ["r²SCAN relaxation in a fixed cell for the elastic constants, 5 runs (14 atoms, 4×4×4 k-mesh): from 5 s (2 steps) to 29 s (5 steps) on 16 vCPUs, summing to 2.0 min."]}}